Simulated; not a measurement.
{"formula": "Cu2CdB2O6", "space_group": "P2_1/c", "property": "altermagnetism and spin splitting", "method": {"name": "r²SCAN+U (U = 3 eV on Cu)", "program": "dft", "known_error": "Its classing of a given order agreed with a second analysis for all 137 antiferromagnets in our tests, so it is as sure as the calculated order and structure."}, "notes": ["In the calculated order, spins are opposed in all of the Cu2–Cu2 pairs at 2.99 Å and in none of the Cu1–Cu2 pairs at 3.23 Å. An element's sites are numbered as they come in the structure. The real crystal's pattern can be another.", "The remaining notes are on the crystal's structure and ground state.", "In our tests on ten oxides and oxychlorides of divalent Cu, the gap in r²SCAN with a U missed measured ones by 0.4 eV on average, and was from 1.0 too narrow to 0.4 too wide.", "r²SCAN+U can choose the wrong magnetic order, or give one to a crystal that really has none."], "structure": {"cell": {"a": 3.433, "b": 15.15, "c": 9.311, "beta": 93.15}, "sites": [["Cu", "4e", 0.1892, 0.2471, 0.1297], ["Cu", "4e", 0.1887, 0.0399, 0.6333], ["Cd", "4e", 0.2931, 0.6314, 0.6149], ["B", "4e", 0.2961, 0.6527, 0.0802], ["B", "4e", 0.3864, 0.089, 0.1865], ["O", "4e", 0.1635, 0.5733, 0.0317], ["O", "4e", 0.1872, 0.1493, 0.7341], ["O", "4e", 0.2142, 0.124, 0.0629], ["O", "4e", 0.2526, 0.7298, 0.0069], ["O", "4e", 0.4414, 0.0037, 0.2165], ["O", "4e", 0.4966, 0.6579, 0.2166]], "relaxed_in": "r²SCAN+U (U = 3 eV on Cu)", "starting_structure": "a measured one from the Crystallography Open Database"}, "values": {"is_altermagnet": false, "largest_spin_moment_within_a_sphere_μB": 0.71, "best_other_order_less_best_altermagnet_meV_per_magnetic_atom": -2.9}, "ground_state": {"method": "r²SCAN+U", "program": "dft", "energy_above_hull_meV_per_atom": 18, "magnetic_order": "antiferromagnetic"}, "notes_on_the_results": {"notes": ["It isn't an altermagnet, since an inversion takes one spin's atoms to the other's, which makes the two spins' bands the same at every k-point. Of the orders that were searched, the best altermagnet lies 2.9 meV per Cu higher. That compares the best order of each sort on the structure and k-points of the search's rougher runs, and so leaves out what each gains by relaxing."]}}